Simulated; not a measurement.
{"formula": "RhGe2", "space_group": "I4/mcm", "property": "electric field gradients and quadrupole couplings", "method": {"name": "r²SCAN", "program": "dft", "known_error": "In our tests on 74 crystals, 83 quadrupole couplings of various elements lay typically 10% from the measured ones, and within 25% four times in five, though small ones can be far off."}, "notes": ["The gradients are for atoms at rest. Vzz is the tensor's principal value of largest size. A coupling is the size of eQVzz/h, for the isotope's tabulated quadrupole moment Q (Stone, IAEA, INDC(NDS)-0833, 2021)."], "caution": "Some of these results are doubtful; see the notes after them.", "values": {"sites": {"Rh": {"Vzz_1e21_V_per_m2": -2.43, "asymmetry": 0.0}, "Ge": {"Vzz_1e21_V_per_m2": 6.64, "asymmetry": 0.26, "Vzz_axis": "along c", "isotope": "73Ge", "quadrupole_coupling_size_MHz": 31.4, "highest_NQR_line_MHz": 5.21}}}, "structure": {"cell": {"a": 5.852, "c": 5.494}, "sites": [["Rh", "4a", 0, 0, 0.25], ["Ge", "8h", 0.1531, 0.6531, 0]], "relaxed_in": "r²SCAN", "starting_structure": "a calculated one from the Alexandria database"}, "ground_state": {"method": "r²SCAN", "program": "dft", "energy_above_hull_meV_per_atom": 123, "magnetic_order": "none"}, "notes_on_the_results": {"notes": ["By Löwdin's projections, Ge's p orbital along the axis of Vzz holds 0.80 electrons, and the two across it 0.88 each on average. These counts move charge from anions to cations, so they compare only between sites with like neighbours, and to about 0.03 electron. In our tests an imbalance of under 0.2 electron followed the gradient poorly.", "At Rh, a coarser mesh of k-points may change the gradient by up to a quarter, or by 0.04 × 10²¹ V/m² where it is small.", "The remaining notes are on the crystal's structure and ground state.", "Another structure of this formula, one built by analogy in space group Cmce, lies 57 meV per atom below the crystal."]}, "run_times": {"this_property": ["r²SCAN single point with electric field gradients (6 atoms, 4,000 k-points): 21 s on 16 vCPUs (Intel Xeon).", "r²SCAN single point with electric field gradients (6 atoms, 1,944 k-points): 20 s on 4 vCPUs (Intel Xeon).", "r²SCAN single point (6 atoms, 864 k-points): 18 s on 4 vCPUs (Intel Xeon).", "Together these used 8.1 vCPU-minutes."]}}